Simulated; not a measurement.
{"material": "amorphous Ti₀.₈Y₀.₂O₁.₆₃N₀.₁₈ on 4H-SiC", "family": "amorphous insulators on GaN and silicon carbide", "design": {"channel": "4H-SiC", "host": "Ti", "guest": "Y", "share": 0.2, "nitrogen": 0.1}, "what": "one periodic stack of amorphous Ti₀.₈Y₀.₂O₁.₆₃N₀.₁₈ and 4H-SiC(0001), with two interfaces", "formula": "Ti28Y7C120H24N7O68Si120", "method": "Quenched from the melt with the learned potential PET-MAD, and partly relaxed in r²SCAN with the channel's inner planes held. The barriers use this stack's line-up, HSE06 edges for the channel, and dielectric-dependent PBE0 edges for the vibrating glass. The channel is two mirrored halves, whose backs are capped with hydrogen and face each other across a gap.", "check_against_measurements": {"summary": "Barriers for holes were compared with 18 photoemission values from three groups, mostly of simple oxides on GaN. A change of insulator within one group's values was 0.63 eV off, against 1.03 eV for predicting no change, but among the metal oxides alone it was hardly better than predicting no change. Barriers for electrons failed the same check (1.6 eV off, no better than no change), and oxynitrides, the interface's own dipole and the other properties are unchecked.", "properties": {"barrier for holes": {"bar": "missed, with an error in a change of 0.63 eV, where 0.5 was allowed and predicting no change gives 1.03", "least_change_taken_as_resolved": "0.65 eV"}}, "failed": {"barrier for electrons": "an error in a change of 1.63 eV, against a bar of 0.50 and 1.60 for predicting no change"}}, "known_limit": "Against 12 measured cases on GaN and SiC, ten of this method's conduction edges were within about 0.8 eV, as often high as low. MgO's was about 3 eV too low, and that of an oxide of Al and Ti 1.5 eV too high. So a change in the barrier for electrons between insulators was no better than predicting none.", "caveats": ["By our own rule, a cell is partly crystallised if its cations' strongest Bragg peak is over half a perfect crystal's. Glassy ones have 0.15 to 0.4 of it, and some lie between.", "The hybrid's gaps of these glasses can miss those of real films by about 2 eV either way. Silica's is 9.9 eV against a measured 8.9 (Afanas'ev and Stesmans, 2000), and MgO's barriers on GaN are 2.3 eV for holes and 0.1 for electrons, against a measured 1.2 and 2.8 (Supardan and colleagues, 2019)."], "quench_ps": 13.8, "partly_crystallised": false, "strongest_bragg_peak_of_the_cations": 0.247, "barriers_ev": {"electrons": -0.499, "holes": 1.308}, "r2scan_gap_at_one_k_point_ev": 1.807, "largest_force_left_ev_angstrom": 0.272, "structure_from_learned_potential": {"lattice_angstrom": [[9.228, 5.328, 0.0], [-9.228, 5.328, 0.0], [0.0, 0.0, 45.023]], "sites_fractional": [["Si", 0.0024, 0.5085, 0.6082], ["Si", 0.1629, 0.8403, 0.6096], ["Si", 0.9962, 0.0061, 0.6089], ["Si", 0.1627, 0.3364, 0.6083], ["Si", 0.3333, 0.6716, 0.6071], ["Si", 0.3324, 0.1725, 0.6104], ["Si", 0.4984, 0.5036, 0.6076], ["Si", 0.6643, 0.8372, 0.6093], ["Si", 0.4973, 0.0032, 0.6097], ["Si", 0.6628, 0.3363, 0.6096], ["Si", 0.8325, 0.6749, 0.6093], ["Si", 0.8306, 0.1732, 0.6083], ["C", 0.1671, 0.6748, 0.5945], ["C", 0.3308, 0.0049, 0.5958], ["C", 0.1653, 0.1708, 0.5956], ["C", 0.3301, 0.5015, 0.5943], ["C", 0.499, 0.8376, 0.5945], ["C", 0.4981, 0.3361, 0.5946], ["C", 0.6654, 0.6704, 0.5946], ["C", 0.8308, 0.0051, 0.5949], ["C", 0.6643, 0.1711, 0.595], ["C", 0.8321, 0.5046, 0.5962], ["C", 0.9979, 0.8401, 0.5947], ["C", 0.9986, 0.3387, 0.5943], ["Si", 0.1668, 0.6686, 0.5527], ["Si", 0.3328, 0.0009, 0.5535], ["Si", 0.1666, 0.1672, 0.5531], ["Si", 0.3326, 0.4998, 0.5525], ["Si", 0.5, 0.8343, 0.5528], ["Si", 0.4996, 0.3332, 0.5529], ["Si", 0.6667, 0.6674, 0.5529], ["Si", 0.8327, 0.0006, 0.553], ["Si", 0.6661, 0.1674, 0.5531], ["Si", 0.8328, 0.5006, 0.5534], ["Si", 0.9996, 0.8347, 0.5529], ["Si", 0.9998, 0.3342, 0.5526], ["C", 0.1667, 0.5, 0.5389], ["C", 0.3333, 0.8333, 0.5389], ["C", 0.1667, 1.0, 0.5389], ["C", 0.3333, 0.3333, 0.5389], ["C", 0.5, 0.6667, 0.5389], ["C", 0.5, 0.1667, 0.5389], ["C", 0.6667, 0.5, 0.5389], ["C", 0.8333, 0.8333, 0.5389], ["C", 0.6667, 1.0, 0.5389], ["C", 0.8333, 0.3333, 0.5389], ["C", 0.0, 0.6667, 0.5389], ["C", 0.0, 0.1667, 0.5389], ["Si", 0.1667, 0.5, 0.4968], ["Si", 0.3333, 0.8333, 0.4968], ["Si", 0.1667, 1.0, 0.4968], ["Si", 0.3333, 0.3333, 0.4968], ["Si", 0.5, 0.6667, 0.4968], ["Si", 0.5, 0.1667, 0.4968], ["Si", 0.6667, 0.5, 0.4968], ["Si", 0.8333, 0.8333, 0.4968], ["Si", 0.6667, 1.0, 0.4968], ["Si", 0.8333, 0.3333, 0.4968], ["Si", 0.0, 0.6667, 0.4968], ["Si", 0.0, 0.1667, 0.4968], ["C", 0.1667, 0.6667, 0.4828], ["C", 0.3333, 0.0, 0.4828], ["C", 0.1667, 0.1667, 0.4828], ["C", 0.3333, 0.5, 0.4828], ["C", 0.5, 0.8333, 0.4828], ["C", 0.5, 0.3333, 0.4828], ["C", 0.6667, 0.6667, 0.4828], ["C", 0.8333, 0.0, 0.4828], ["C", 0.6667, 0.1667, 0.4828], ["C", 0.8333, 0.5, 0.4828], ["C", 0.0, 0.8333, 0.4828], ["C", 0.0, 0.3333, 0.4828], ["Si", 0.1667, 0.6667, 0.4409], ["Si", 0.3333, 0.0, 0.4409], ["Si", 0.1667, 0.1667, 0.4409], ["Si", 0.3333, 0.5, 0.4409], ["Si", 0.5, 0.8333, 0.4409], ["Si", 0.5, 0.3333, 0.4409], ["Si", 0.6667, 0.6667, 0.4409], ["Si", 0.8333, 0.0, 0.4409], ["Si", 0.6667, 0.1667, 0.4409], ["Si", 0.8333, 0.5, 0.4409], ["Si", 0.0, 0.8333, 0.4409], ["Si", 0.0, 0.3333, 0.4409], ["C", 1.0, 0.5, 0.427], ["C", 0.1667, 0.8333, 0.427], ["C", 0.0, 0.0, 0.427], ["C", 0.1667, 0.3333, 0.427], ["C", 0.3333, 0.6667, 0.427], ["C", 0.3333, 0.1667, 0.427], ["C", 0.5, 0.5, 0.427], ["C", 0.6667, 0.8333, 0.427], ["C", 0.5, 1.0, 0.427], ["C", 0.6667, 0.3333, 0.427], ["C", 0.8333, 0.6667, 0.427], ["C", 0.8333, 0.1667, 0.427], ["Si", 1.0, 0.5, 0.385], ["Si", 0.1667, 0.8333, 0.385], ["Si", 0.0, 0.0, 0.385], ["Si", 0.1667, 0.3333, 0.385], ["Si", 0.3333, 0.6667, 0.385], ["Si", 0.3333, 0.1667, 0.385], ["Si", 0.5, 0.5, 0.385], ["Si", 0.6667, 0.8333, 0.385], ["Si", 0.5, 1.0, 0.385], ["Si", 0.6667, 0.3333, 0.385], ["Si", 0.8333, 0.6667, 0.385], ["Si", 0.8333, 0.1667, 0.385], ["C", 0.1667, 0.6667, 0.371], ["C", 0.3333, 0.0, 0.371], ["C", 0.1667, 0.1667, 0.371], ["C", 0.3333, 0.5, 0.371], ["C", 0.5, 0.8333, 0.371], ["C", 0.5, 0.3333, 0.371], ["C", 0.6667, 0.6667, 0.371], ["C", 0.8333, 0.0, 0.371], ["C", 0.6667, 0.1667, 0.371], ["C", 0.8333, 0.5, 0.371], ["C", 0.0, 0.8333, 0.371], ["C", 0.0, 0.3333, 0.371], ["H", 0.1667, 0.6667, 0.3472], ["H", 0.3333, 0.0, 0.3472], ["H", 0.1667, 0.1667, 0.3472], ["H", 0.3333, 0.5, 0.3472], ["H", 0.5, 0.8333, 0.3472], ["H", 0.5, 0.3333, 0.3472], ["H", 0.6667, 0.6667, 0.3472], ["H", 0.8333, 0.0, 0.3472], ["H", 0.6667, 0.1667, 0.3472], ["H", 0.8333, 0.5, 0.3472], ["H", 0.0, 0.8333, 0.3472], ["H", 0.0, 0.3333, 0.3472], ["Si", 0.0008, 0.4999, 0.9996], ["Si", 0.1703, 0.8383, 0.9989], ["Si", 0.9986, 0.9997, 0.9996], ["Si", 0.1687, 0.3298, 0.0003], ["Si", 0.3357, 0.6668, 0.9996], ["Si", 0.3331, 0.1657, 0.0018], ["Si", 0.4972, 0.497, 0.9992], ["Si", 0.6675, 0.8336, 0.0007], ["Si", 0.4991, 0.0028, 0.9994], ["Si", 0.6671, 0.3348, 0.0005], ["Si", 0.8351, 0.6671, 0.0014], ["Si", 0.8344, 0.1687, 0.9986], ["C", 0.1679, 0.6684, 0.0122], ["C", 0.334, 0.0, 0.0148], ["C", 0.165, 0.163, 0.0147], ["C", 0.3331, 0.4995, 0.0141], ["C", 0.5009, 0.8357, 0.0134], ["C", 0.5006, 0.3339, 0.0141], ["C", 0.6661, 0.6645, 0.0139], ["C", 0.8336, 0.0012, 0.0138], ["C", 0.6672, 0.1679, 0.0131], ["C", 0.8349, 0.5005, 0.0143], ["C", 0.0016, 0.8345, 0.0134], ["C", 0.0022, 0.3345, 0.0132], ["Si", 0.1669, 0.667, 0.0553], ["Si", 0.3333, 0.9997, 0.0562], ["Si", 0.1659, 0.1657, 0.0562], ["Si", 0.3334, 0.5, 0.0558], ["Si", 0.5001, 0.834, 0.0557], ["Si", 0.5002, 0.3337, 0.056], ["Si", 0.6663, 0.666, 0.056], ["Si", 0.8335, 0.0005, 0.0557], ["Si", 0.6667, 0.1667, 0.0555], ["Si", 0.8336, 0.5, 0.0562], ["Si", 0.0006, 0.8339, 0.0558], ["Si", 0.0005, 0.3337, 0.0555], ["C", 0.1667, 0.5, 0.0698], ["C", 0.3333, 0.8333, 0.0698], ["C", 0.1667, 1.0, 0.0698], ["C", 0.3333, 0.3333, 0.0698], ["C", 0.5, 0.6667, 0.0698], ["C", 0.5, 0.1667, 0.0698], ["C", 0.6667, 0.5, 0.0698], ["C", 0.8333, 0.8333, 0.0698], ["C", 0.6667, 1.0, 0.0698], ["C", 0.8333, 0.3333, 0.0698], ["C", 0.0, 0.6667, 0.0698], ["C", 0.0, 0.1667, 0.0698], ["Si", 0.1667, 0.5, 0.1118], ["Si", 0.3333, 0.8333, 0.1118], ["Si", 0.1667, 1.0, 0.1118], ["Si", 0.3333, 0.3333, 0.1118], ["Si", 0.5, 0.6667, 0.1118], ["Si", 0.5, 0.1667, 0.1118], ["Si", 0.6667, 0.5, 0.1118], ["Si", 0.8333, 0.8333, 0.1118], ["Si", 0.6667, 1.0, 0.1118], ["Si", 0.8333, 0.3333, 0.1118], ["Si", 0.0, 0.6667, 0.1118], ["Si", 0.0, 0.1667, 0.1118], ["C", 0.1667, 0.6667, 0.1259], ["C", 0.3333, 0.0, 0.1259], ["C", 0.1667, 0.1667, 0.1259], ["C", 0.3333, 0.5, 0.1259], ["C", 0.5, 0.8333, 0.1259], ["C", 0.5, 0.3333, 0.1259], ["C", 0.6667, 0.6667, 0.1259], ["C", 0.8333, 0.0, 0.1259], ["C", 0.6667, 0.1667, 0.1259], ["C", 0.8333, 0.5, 0.1259], ["C", 0.0, 0.8333, 0.1259], ["C", 0.0, 0.3333, 0.1259], ["Si", 0.1667, 0.6667, 0.1678], ["Si", 0.3333, 0.0, 0.1678], ["Si", 0.1667, 0.1667, 0.1678], ["Si", 0.3333, 0.5, 0.1678], ["Si", 0.5, 0.8333, 0.1678], ["Si", 0.5, 0.3333, 0.1678], ["Si", 0.6667, 0.6667, 0.1678], ["Si", 0.8333, 0.0, 0.1678], ["Si", 0.6667, 0.1667, 0.1678], ["Si", 0.8333, 0.5, 0.1678], ["Si", 0.0, 0.8333, 0.1678], ["Si", 0.0, 0.3333, 0.1678], ["C", 1.0, 0.5, 0.1816], ["C", 0.1667, 0.8333, 0.1816], ["C", 0.0, 0.0, 0.1816], ["C", 0.1667, 0.3333, 0.1816], ["C", 0.3333, 0.6667, 0.1816], ["C", 0.3333, 0.1667, 0.1816], ["C", 0.5, 0.5, 0.1816], ["C", 0.6667, 0.8333, 0.1816], ["C", 0.5, 1.0, 0.1816], ["C", 0.6667, 0.3333, 0.1816], ["C", 0.8333, 0.6667, 0.1816], ["C", 0.8333, 0.1667, 0.1816], ["Si", 1.0, 0.5, 0.2237], ["Si", 0.1667, 0.8333, 0.2237], ["Si", 0.0, 0.0, 0.2237], ["Si", 0.1667, 0.3333, 0.2237], ["Si", 0.3333, 0.6667, 0.2237], ["Si", 0.3333, 0.1667, 0.2237], ["Si", 0.5, 0.5, 0.2237], ["Si", 0.6667, 0.8333, 0.2237], ["Si", 0.5, 1.0, 0.2237], ["Si", 0.6667, 0.3333, 0.2237], ["Si", 0.8333, 0.6667, 0.2237], ["Si", 0.8333, 0.1667, 0.2237], ["C", 0.1667, 0.6667, 0.2377], ["C", 0.3333, 0.0, 0.2377], ["C", 0.1667, 0.1667, 0.2377], ["C", 0.3333, 0.5, 0.2377], ["C", 0.5, 0.8333, 0.2377], ["C", 0.5, 0.3333, 0.2377], ["C", 0.6667, 0.6667, 0.2377], ["C", 0.8333, 0.0, 0.2377], ["C", 0.6667, 0.1667, 0.2377], ["C", 0.8333, 0.5, 0.2377], ["C", 0.0, 0.8333, 0.2377], ["C", 0.0, 0.3333, 0.2377], ["H", 0.1667, 0.6667, 0.2615], ["H", 0.3333, 0.0, 0.2615], ["H", 0.1667, 0.1667, 0.2615], ["H", 0.3333, 0.5, 0.2615], ["H", 0.5, 0.8333, 0.2615], ["H", 0.5, 0.3333, 0.2615], ["H", 0.6667, 0.6667, 0.2615], ["H", 0.8333, 0.0, 0.2615], ["H", 0.6667, 0.1667, 0.2615], ["H", 0.8333, 0.5, 0.2615], ["H", 0.0, 0.8333, 0.2615], ["H", 0.0, 0.3333, 0.2615], ["Y", 0.9718, 0.1859, 0.8018], ["Ti", 0.2614, 0.1066, 0.7783], ["O", 0.0613, 0.1859, 0.7057], ["O", 0.3263, 0.1356, 0.9129], ["N", 0.6669, 0.8144, 0.9625], ["O", 0.3069, 0.5886, 0.6965], ["O", 0.5035, 0.401, 0.9044], ["O", 0.0316, 0.4184, 0.6982], ["O", 0.9816, 0.987, 0.9625], ["O", 0.5777, 0.3813, 0.8523], ["N", 0.4771, 0.168, 0.7943], ["Ti", 0.7826, 0.5862, 0.7645], ["O", 0.0944, 0.3751, 0.8331], ["Ti", 0.1778, 0.5798, 0.8315], ["N", 0.4989, 0.713, 0.9027], ["N", 0.8738, 0.0028, 0.7564], ["Ti", 0.6792, 0.8177, 0.8836], ["O", 0.1399, 0.9591, 0.7499], ["O", 0.6865, 0.1357, 0.7394], ["O", 0.5996, 0.5087, 0.6962], ["N", 0.4782, 0.4879, 0.9607], ["O", 0.215, 0.9417, 0.8063], ["Ti", 0.3889, 0.7805, 0.8809], ["O", 0.2995, 0.6098, 0.7991], ["O", 0.1639, 0.7553, 0.7], ["O", 0.6136, 0.4097, 0.759], ["O", 0.3858, 0.9209, 0.7485], ["Ti", 0.3716, 0.9763, 0.8269], ["O", 0.7316, 0.5484, 0.8065], ["O", 0.4358, 0.5338, 0.7475], ["Ti", 0.02, 0.5675, 0.7165], ["O", 0.4836, 0.0114, 0.9631], ["O", 0.9944, 0.8939, 0.7002], ["O", 0.7142, 0.6769, 0.9145], ["O", 0.3486, 0.8806, 0.9088], ["O", 0.8375, 0.1854, 0.6449], ["O", 0.1587, 0.1631, 0.7965], ["O", 0.8434, 0.9543, 0.8259], ["O", 0.9834, 0.5011, 0.9626], ["Y", 0.6129, 0.095, 0.6844], ["Ti", 0.4459, 0.585, 0.7879], ["O", 0.8452, 0.6963, 0.6454], ["N", 0.5842, 0.8932, 0.8596], ["Y", 0.5339, 0.6811, 0.6776], ["O", 0.3308, 0.654, 0.6435], ["Ti", 0.3315, 0.7795, 0.719], ["O", 0.0015, 0.2949, 0.7577], ["O", 0.6601, 0.8324, 0.6448], ["O", 0.4859, 0.2141, 0.6987], ["O", 0.4135, 0.0941, 0.8582], ["Ti", 0.9315, 0.8806, 0.7436], ["Ti", 0.8303, 0.5005, 0.9446], ["O", 0.7275, 0.1074, 0.7991], ["Ti", 0.9905, 0.7605, 0.6736], ["Ti", 0.1597, 0.3618, 0.8735], ["O", 0.2935, 0.7936, 0.8454], ["Ti", 0.8203, 0.8309, 0.9409], ["O", 0.0479, 0.61, 0.8154], ["O", 0.2405, 0.57, 0.8729], ["O", 0.1431, 0.843, 0.6457], ["O", 0.4752, 0.9131, 0.8014], ["Ti", 0.87, 0.1402, 0.7341], ["O", 0.1744, 0.3072, 0.9647], ["O", 0.0299, 0.5259, 0.6443], ["Ti", 0.497, 0.6617, 0.9428], ["O", 0.8949, 0.5883, 0.6943], ["Y", 0.136, 0.7501, 0.7772], ["O", 0.3395, 0.3453, 0.6966], ["Y", 0.9917, 0.1829, 0.9313], ["O", 0.9178, 0.7806, 0.7839], ["O", 0.3375, 0.1911, 0.6469], ["O", 0.3349, 0.1659, 0.9654], ["O", 0.499, 0.0064, 0.6451], ["O", 0.8065, 0.4913, 0.9041], ["Ti", 0.4908, 0.4052, 0.7284], ["O", 0.4278, 0.4225, 0.8053], ["O", 0.763, 0.7001, 0.7378], ["O", 0.3525, 0.6702, 0.9633], ["O", 0.8346, 0.9537, 0.9096], ["O", 0.1848, 0.8619, 0.9625], ["Ti", 0.7887, 0.7612, 0.817], ["O", 0.6794, 0.3558, 0.9637], ["Ti", 0.5606, 0.0697, 0.7727], ["Y", 0.2291, 0.1062, 0.7036], ["O", 0.1962, 0.6228, 0.7438], ["O", 0.9858, 0.2665, 0.8878], ["O", 0.9369, 0.5697, 0.7532], ["O", 0.8419, 0.1756, 0.963], ["O", 0.1438, 0.3376, 0.646], ["Ti", 0.6474, 0.9261, 0.8196], ["O", 0.3196, 0.2371, 0.7456], ["O", 0.4956, 0.501, 0.644], ["O", 0.5026, 0.8617, 0.6995], ["O", 0.844, 0.6682, 0.9638], ["N", 0.6199, 0.7433, 0.8016], ["Ti", 0.3931, 0.2364, 0.876], ["O", 0.7259, 0.6931, 0.8583], ["O", 0.6453, 0.3331, 0.6463], ["O", 0.7999, 0.0613, 0.6941], ["Ti", 0.3361, 0.991, 0.9385], ["Ti", 0.6724, 0.5244, 0.8855], ["Ti", 0.1701, 0.5074, 0.6645], ["O", 0.254, 0.2561, 0.8599], ["Ti", 0.3499, 0.3175, 0.9384], ["O", 0.2309, 0.3394, 0.9126], ["Y", 0.2013, 0.4036, 0.7297], ["Ti", 0.9562, 0.1423, 0.6695], ["O", 0.9937, 0.0259, 0.6458], ["Ti", 0.5019, 0.3477, 0.6685], ["Ti", 0.5609, 0.3695, 0.8101]]}, "structure_after_r2scan": {"lattice_angstrom": [[9.228, 5.328, 0.0], [-9.228, 5.328, 0.0], [0.0, 0.0, 45.023]], "sites_fractional": [["Si", 0.0039, 0.5068, 0.6085], ["Si", 0.1661, 0.8392, 0.61], ["Si", 0.0004, 0.0075, 0.6095], ["Si", 0.1654, 0.3372, 0.608], ["Si", 0.3362, 0.6709, 0.6065], ["Si", 0.3343, 0.1693, 0.6084], ["Si", 0.4997, 0.5006, 0.607], ["Si", 0.6662, 0.8341, 0.6096], ["Si", 0.4983, 0.0005, 0.6093], ["Si", 0.6658, 0.3347, 0.6082], ["Si", 0.8341, 0.67, 0.6091], ["Si", 0.8309, 0.1705, 0.6085], ["C", 0.1689, 0.6734, 0.5947], ["C", 0.3322, 0.0019, 0.5952], ["C", 0.1674, 0.1709, 0.5952], ["C", 0.3327, 0.5012, 0.5941], ["C", 0.5018, 0.8363, 0.5944], ["C", 0.4998, 0.3346, 0.5939], ["C", 0.6674, 0.6681, 0.5948], ["C", 0.833, 0.0032, 0.5955], ["C", 0.6652, 0.1683, 0.5947], ["C", 0.8348, 0.5029, 0.5954], ["C", 0.9997, 0.8389, 0.5957], ["C", 0.9992, 0.3371, 0.5947], ["Si", 0.1671, 0.6684, 0.5528], ["Si", 0.3328, 0.9998, 0.5531], ["Si", 0.1666, 0.1673, 0.5529], ["Si", 0.333, 0.4996, 0.5523], ["Si", 0.5005, 0.834, 0.5528], ["Si", 0.4999, 0.3331, 0.5524], ["Si", 0.6671, 0.667, 0.5529], ["Si", 0.8331, 0.0002, 0.5532], ["Si", 0.6663, 0.1667, 0.5529], ["Si", 0.8336, 0.5003, 0.553], ["Si", 0.9999, 0.8346, 0.5533], ["Si", 0.9996, 0.334, 0.5528], ["C", 0.1667, 0.5, 0.5389], ["C", 0.3333, 0.8333, 0.5389], ["C", 0.1667, 1.0, 0.5389], ["C", 0.3333, 0.3333, 0.5389], ["C", 0.5, 0.6667, 0.5389], ["C", 0.5, 0.1667, 0.5389], ["C", 0.6667, 0.5, 0.5389], ["C", 0.8333, 0.8333, 0.5389], ["C", 0.6667, 1.0, 0.5389], ["C", 0.8333, 0.3333, 0.5389], ["C", 0.0, 0.6667, 0.5389], ["C", 0.0, 0.1667, 0.5389], ["Si", 0.1667, 0.5, 0.4968], ["Si", 0.3333, 0.8333, 0.4968], ["Si", 0.1667, 1.0, 0.4968], ["Si", 0.3333, 0.3333, 0.4968], ["Si", 0.5, 0.6667, 0.4968], ["Si", 0.5, 0.1667, 0.4968], ["Si", 0.6667, 0.5, 0.4968], ["Si", 0.8333, 0.8333, 0.4968], ["Si", 0.6667, 1.0, 0.4968], ["Si", 0.8333, 0.3333, 0.4968], ["Si", 0.0, 0.6667, 0.4968], ["Si", 0.0, 0.1667, 0.4968], ["C", 0.1667, 0.6667, 0.4828], ["C", 0.3333, 0.0, 0.4828], ["C", 0.1667, 0.1667, 0.4828], ["C", 0.3333, 0.5, 0.4828], ["C", 0.5, 0.8333, 0.4828], ["C", 0.5, 0.3333, 0.4828], ["C", 0.6667, 0.6667, 0.4828], ["C", 0.8333, 0.0, 0.4828], ["C", 0.6667, 0.1667, 0.4828], ["C", 0.8333, 0.5, 0.4828], ["C", 0.0, 0.8333, 0.4828], ["C", 0.0, 0.3333, 0.4828], ["Si", 0.1667, 0.6667, 0.4409], ["Si", 0.3333, 0.0, 0.4409], ["Si", 0.1667, 0.1667, 0.4409], ["Si", 0.3333, 0.5, 0.4409], ["Si", 0.5, 0.8333, 0.4409], ["Si", 0.5, 0.3333, 0.4409], ["Si", 0.6667, 0.6667, 0.4409], ["Si", 0.8333, 0.0, 0.4409], ["Si", 0.6667, 0.1667, 0.4409], ["Si", 0.8333, 0.5, 0.4409], ["Si", 0.0, 0.8333, 0.4409], ["Si", 0.0, 0.3333, 0.4409], ["C", 1.0, 0.5, 0.427], ["C", 0.1667, 0.8333, 0.427], ["C", 0.0, 0.0, 0.427], ["C", 0.1667, 0.3333, 0.427], ["C", 0.3333, 0.6667, 0.427], ["C", 0.3333, 0.1667, 0.427], ["C", 0.5, 0.5, 0.427], ["C", 0.6667, 0.8333, 0.427], ["C", 0.5, 1.0, 0.427], ["C", 0.6667, 0.3333, 0.427], ["C", 0.8333, 0.6667, 0.427], ["C", 0.8333, 0.1667, 0.427], ["Si", 1.0, 0.5, 0.385], ["Si", 0.1667, 0.8333, 0.385], ["Si", 0.0, 0.0, 0.385], ["Si", 0.1667, 0.3333, 0.385], ["Si", 0.3333, 0.6667, 0.385], ["Si", 0.3333, 0.1667, 0.385], ["Si", 0.5, 0.5, 0.385], ["Si", 0.6667, 0.8333, 0.385], ["Si", 0.5, 1.0, 0.385], ["Si", 0.6667, 0.3333, 0.385], ["Si", 0.8333, 0.6667, 0.385], ["Si", 0.8333, 0.1667, 0.385], ["C", 0.1667, 0.6667, 0.371], ["C", 0.3333, 0.0, 0.371], ["C", 0.1667, 0.1667, 0.371], ["C", 0.3333, 0.5, 0.371], ["C", 0.5, 0.8333, 0.371], ["C", 0.5, 0.3333, 0.371], ["C", 0.6667, 0.6667, 0.371], ["C", 0.8333, 0.0, 0.371], ["C", 0.6667, 0.1667, 0.371], ["C", 0.8333, 0.5, 0.371], ["C", 0.0, 0.8333, 0.371], ["C", 0.0, 0.3333, 0.371], ["H", 0.1667, 0.6667, 0.3472], ["H", 0.3333, 0.0, 0.3472], ["H", 0.1667, 0.1667, 0.3472], ["H", 0.3333, 0.5, 0.3472], ["H", 0.5, 0.8333, 0.3472], ["H", 0.5, 0.3333, 0.3472], ["H", 0.6667, 0.6667, 0.3472], ["H", 0.8333, 0.0, 0.3472], ["H", 0.6667, 0.1667, 0.3472], ["H", 0.8333, 0.5, 0.3472], ["H", 0.0, 0.8333, 0.3472], ["H", 0.0, 0.3333, 0.3472], ["Si", 0.9976, 0.4984, 0.9993], ["Si", 0.1684, 0.8326, 0.9993], ["Si", 0.9963, 0.9943, 0.9999], ["Si", 0.1663, 0.3297, 0.9997], ["Si", 0.3319, 0.665, 0.0005], ["Si", 0.3325, 0.1653, 0.0009], ["Si", 0.4966, 0.4986, 0.9999], ["Si", 0.6664, 0.8298, 0.0001], ["Si", 0.4994, 0.9991, 0.9993], ["Si", 0.6662, 0.3346, 0.0007], ["Si", 0.8354, 0.6642, 0.0033], ["Si", 0.8341, 0.1661, 0.998], ["C", 0.1651, 0.665, 0.0133], ["C", 0.3336, 0.999, 0.0138], ["C", 0.1635, 0.1617, 0.0139], ["C", 0.3309, 0.4981, 0.0142], ["C", 0.5005, 0.8328, 0.0136], ["C", 0.499, 0.3331, 0.0141], ["C", 0.6661, 0.6636, 0.0144], ["C", 0.832, 0.9983, 0.0134], ["C", 0.6667, 0.1663, 0.0126], ["C", 0.8333, 0.4974, 0.0153], ["C", 0.0025, 0.833, 0.0143], ["C", 0.0002, 0.3329, 0.0129], ["Si", 0.1661, 0.666, 0.0556], ["Si", 0.3333, 0.9997, 0.0558], ["Si", 0.1655, 0.1653, 0.0558], ["Si", 0.3326, 0.4995, 0.0559], ["Si", 0.5005, 0.8336, 0.0557], ["Si", 0.4999, 0.3336, 0.056], ["Si", 0.6658, 0.6657, 0.0562], ["Si", 0.833, 0.9998, 0.0555], ["Si", 0.6667, 0.1664, 0.0553], ["Si", 0.8334, 0.4991, 0.0566], ["Si", 0.0012, 0.834, 0.0561], ["Si", 0.0002, 0.3335, 0.0552], ["C", 0.1667, 0.5, 0.0698], ["C", 0.3333, 0.8333, 0.0698], ["C", 0.1667, 1.0, 0.0698], ["C", 0.3333, 0.3333, 0.0698], ["C", 0.5, 0.6667, 0.0698], ["C", 0.5, 0.1667, 0.0698], ["C", 0.6667, 0.5, 0.0698], ["C", 0.8333, 0.8333, 0.0698], ["C", 0.6667, 1.0, 0.0698], ["C", 0.8333, 0.3333, 0.0698], ["C", 0.0, 0.6667, 0.0698], ["C", 0.0, 0.1667, 0.0698], ["Si", 0.1667, 0.5, 0.1118], ["Si", 0.3333, 0.8333, 0.1118], ["Si", 0.1667, 1.0, 0.1118], ["Si", 0.3333, 0.3333, 0.1118], ["Si", 0.5, 0.6667, 0.1118], ["Si", 0.5, 0.1667, 0.1118], ["Si", 0.6667, 0.5, 0.1118], ["Si", 0.8333, 0.8333, 0.1118], ["Si", 0.6667, 1.0, 0.1118], ["Si", 0.8333, 0.3333, 0.1118], ["Si", 0.0, 0.6667, 0.1118], ["Si", 0.0, 0.1667, 0.1118], ["C", 0.1667, 0.6667, 0.1259], ["C", 0.3333, 0.0, 0.1259], ["C", 0.1667, 0.1667, 0.1259], ["C", 0.3333, 0.5, 0.1259], ["C", 0.5, 0.8333, 0.1259], ["C", 0.5, 0.3333, 0.1259], ["C", 0.6667, 0.6667, 0.1259], ["C", 0.8333, 0.0, 0.1259], ["C", 0.6667, 0.1667, 0.1259], ["C", 0.8333, 0.5, 0.1259], ["C", 0.0, 0.8333, 0.1259], ["C", 0.0, 0.3333, 0.1259], ["Si", 0.1667, 0.6667, 0.1678], ["Si", 0.3333, 0.0, 0.1678], ["Si", 0.1667, 0.1667, 0.1678], ["Si", 0.3333, 0.5, 0.1678], ["Si", 0.5, 0.8333, 0.1678], ["Si", 0.5, 0.3333, 0.1678], ["Si", 0.6667, 0.6667, 0.1678], ["Si", 0.8333, 0.0, 0.1678], ["Si", 0.6667, 0.1667, 0.1678], ["Si", 0.8333, 0.5, 0.1678], ["Si", 0.0, 0.8333, 0.1678], ["Si", 0.0, 0.3333, 0.1678], ["C", 1.0, 0.5, 0.1816], ["C", 0.1667, 0.8333, 0.1816], ["C", 0.0, 0.0, 0.1816], ["C", 0.1667, 0.3333, 0.1816], ["C", 0.3333, 0.6667, 0.1816], ["C", 0.3333, 0.1667, 0.1816], ["C", 0.5, 0.5, 0.1816], ["C", 0.6667, 0.8333, 0.1816], ["C", 0.5, 1.0, 0.1816], ["C", 0.6667, 0.3333, 0.1816], ["C", 0.8333, 0.6667, 0.1816], ["C", 0.8333, 0.1667, 0.1816], ["Si", 1.0, 0.5, 0.2237], ["Si", 0.1667, 0.8333, 0.2237], ["Si", 0.0, 0.0, 0.2237], ["Si", 0.1667, 0.3333, 0.2237], ["Si", 0.3333, 0.6667, 0.2237], ["Si", 0.3333, 0.1667, 0.2237], ["Si", 0.5, 0.5, 0.2237], ["Si", 0.6667, 0.8333, 0.2237], ["Si", 0.5, 1.0, 0.2237], ["Si", 0.6667, 0.3333, 0.2237], ["Si", 0.8333, 0.6667, 0.2237], ["Si", 0.8333, 0.1667, 0.2237], ["C", 0.1667, 0.6667, 0.2377], ["C", 0.3333, 0.0, 0.2377], ["C", 0.1667, 0.1667, 0.2377], ["C", 0.3333, 0.5, 0.2377], ["C", 0.5, 0.8333, 0.2377], ["C", 0.5, 0.3333, 0.2377], ["C", 0.6667, 0.6667, 0.2377], ["C", 0.8333, 0.0, 0.2377], ["C", 0.6667, 0.1667, 0.2377], ["C", 0.8333, 0.5, 0.2377], ["C", 0.0, 0.8333, 0.2377], ["C", 0.0, 0.3333, 0.2377], ["H", 0.1667, 0.6667, 0.2615], ["H", 0.3333, 0.0, 0.2615], ["H", 0.1667, 0.1667, 0.2615], ["H", 0.3333, 0.5, 0.2615], ["H", 0.5, 0.8333, 0.2615], ["H", 0.5, 0.3333, 0.2615], ["H", 0.6667, 0.6667, 0.2615], ["H", 0.8333, 0.0, 0.2615], ["H", 0.6667, 0.1667, 0.2615], ["H", 0.8333, 0.5, 0.2615], ["H", 0.0, 0.8333, 0.2615], ["H", 0.0, 0.3333, 0.2615], ["Y", 0.982, 0.1086, 0.8], ["Ti", 0.2661, 0.0204, 0.7743], ["O", 0.0627, 0.1394, 0.7045], ["O", 0.3289, 0.0316, 0.9127], ["N", 0.666, 0.8055, 0.9613], ["O", 0.3244, 0.5543, 0.6963], ["O", 0.4933, 0.3339, 0.9083], ["O", 0.0327, 0.3675, 0.6959], ["O", 0.9745, 0.9711, 0.9626], ["O", 0.5754, 0.3113, 0.8571], ["N", 0.4835, 0.1024, 0.7945], ["Ti", 0.7728, 0.5066, 0.7637], ["O", 0.1089, 0.2972, 0.8307], ["Ti", 0.1826, 0.4999, 0.8309], ["N", 0.5244, 0.6471, 0.9022], ["N", 0.8813, 0.9377, 0.7537], ["Ti", 0.6941, 0.7583, 0.8808], ["O", 0.1286, 0.8543, 0.7522], ["O", 0.6972, 0.0818, 0.7403], ["O", 0.5884, 0.473, 0.6961], ["N", 0.478, 0.5006, 0.9612], ["O", 0.2229, 0.869, 0.8065], ["Ti", 0.3978, 0.6977, 0.8783], ["O", 0.2953, 0.5397, 0.7967], ["O", 0.1645, 0.6761, 0.6934], ["O", 0.6205, 0.3354, 0.7518], ["O", 0.3957, 0.8772, 0.7477], ["Ti", 0.3807, 0.9067, 0.8267], ["O", 0.7118, 0.4568, 0.8052], ["O", 0.4229, 0.4403, 0.7504], ["Ti", 0.0131, 0.5055, 0.7167], ["O", 0.4868, 0.9924, 0.9628], ["O", 0.0046, 0.8349, 0.6994], ["O", 0.7599, 0.6178, 0.9175], ["O", 0.3644, 0.7846, 0.9097], ["O", 0.8331, 0.1765, 0.6452], ["O", 0.1684, 0.0851, 0.792], ["O", 0.8439, 0.8745, 0.8251], ["O", 0.9775, 0.5012, 0.9628], ["Y", 0.617, 0.0625, 0.6834], ["Ti", 0.44, 0.5022, 0.7887], ["O", 0.8464, 0.6739, 0.6457], ["N", 0.5884, 0.8195, 0.8572], ["Y", 0.5568, 0.6635, 0.6784], ["O", 0.3351, 0.6531, 0.6431], ["Ti", 0.3335, 0.7366, 0.7185], ["O", 0.0134, 0.2333, 0.7573], ["O", 0.6629, 0.8233, 0.6453], ["O", 0.5016, 0.1899, 0.695], ["O", 0.426, 0.0306, 0.8571], ["Ti", 0.9376, 0.8101, 0.7429], ["Ti", 0.8234, 0.4947, 0.9427], ["O", 0.7388, 0.0361, 0.7981], ["Ti", 0.9913, 0.7016, 0.6717], ["Ti", 0.1615, 0.2772, 0.8717], ["O", 0.3019, 0.7191, 0.8442], ["Ti", 0.8211, 0.8021, 0.9423], ["O", 0.0427, 0.5257, 0.8191], ["O", 0.2564, 0.4916, 0.8706], ["O", 0.1508, 0.8419, 0.6468], ["O", 0.4831, 0.8465, 0.7997], ["Ti", 0.8796, 0.0833, 0.7336], ["O", 0.1737, 0.3141, 0.9637], ["O", 0.0307, 0.5306, 0.645], ["Ti", 0.4886, 0.6675, 0.943], ["O", 0.8916, 0.5358, 0.6955], ["Y", 0.1223, 0.666, 0.7808], ["O", 0.3334, 0.2944, 0.6947], ["Y", 0.9911, 0.1572, 0.932], ["O", 0.9104, 0.6962, 0.786], ["O", 0.3381, 0.1772, 0.6448], ["O", 0.3366, 0.1767, 0.9645], ["O", 0.4949, 0.9962, 0.6447], ["O", 0.7913, 0.409, 0.9052], ["Ti", 0.4777, 0.3057, 0.7258], ["O", 0.4206, 0.3479, 0.8098], ["O", 0.7696, 0.6359, 0.7382], ["O", 0.3412, 0.6739, 0.964], ["O", 0.8374, 0.8963, 0.9072], ["O", 0.1808, 0.837, 0.9627], ["Ti", 0.7836, 0.6797, 0.8171], ["O", 0.676, 0.3591, 0.9642], ["Ti", 0.571, 0.0107, 0.7726], ["Y", 0.2106, 0.0604, 0.6863], ["O", 0.1946, 0.575, 0.7421], ["O", 0.9847, 0.1885, 0.8843], ["O", 0.9297, 0.4891, 0.7543], ["O", 0.8437, 0.1661, 0.9624], ["O", 0.1506, 0.3453, 0.6455], ["Ti", 0.6518, 0.8524, 0.8169], ["O", 0.3162, 0.1387, 0.7396], ["O", 0.4958, 0.4911, 0.6436], ["O", 0.5049, 0.8272, 0.6988], ["O", 0.8491, 0.6663, 0.9668], ["N", 0.619, 0.6665, 0.8001], ["Ti", 0.3955, 0.1568, 0.8805], ["O", 0.7286, 0.6197, 0.8589], ["O", 0.6535, 0.334, 0.6444], ["O", 0.8114, 0.0473, 0.6926], ["Ti", 0.3361, 0.9023, 0.937], ["Ti", 0.6683, 0.4582, 0.8889], ["Ti", 0.1866, 0.521, 0.6655], ["O", 0.2527, 0.1651, 0.8628], ["Ti", 0.3575, 0.3229, 0.9409], ["O", 0.2221, 0.2802, 0.9121], ["Y", 0.2102, 0.3558, 0.7272], ["Ti", 0.9708, 0.1593, 0.6698], ["O", 0.0119, 0.0383, 0.6466], ["Ti", 0.51, 0.3405, 0.6666], ["Ti", 0.5489, 0.2888, 0.8162]]}, "definitions": "The barrier for holes is the channel's valence edge less the insulator's, and that for electrons is the insulator's conduction edge less the channel's. By our own rule, the glass's valence edge passes over one filled level for every 20 anions, which in oxides usually puts it 0.2 to 0.7 eV under the highest, and with nitrogen can put it further. Its conduction edge passes over up to as many empty levels that are spread over fewer than ten atoms.", "run_times": ["r²SCAN and HSE06 on the channel's crystal (8 atoms): 8 s on 16 vCPUs (Intel Xeon).", "melt, quench and vibrations of the glass with PET-MAD, 6 runs (104 atoms): 1,960 to 2,512 s each on 4 vCPUs (AMD EPYC).", "r²SCAN relaxation of the glass in the DFT code, 6 runs (104 atoms): 264 to 847 s each on 16 vCPUs (Intel Xeon).", "levels of the glass in the DFT code, once with HSE06 and twice with dielectric-dependent PBE0, 6 runs (104 atoms): 392 to 1,032 s each on 16 vCPUs (Intel Xeon).", "melt and quench of the insulator on the channel with PET-MAD, 10 runs (278 atoms): 1,164 to 3,029 s each on 16 vCPUs (AMD EPYC).", "r²SCAN relaxation of the stack in the DFT code, 10 runs (374 atoms): 220 to 716 s each on 16 vCPUs (Intel Xeon)."]}